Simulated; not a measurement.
{"formula": "CaCr2Al10", "space_group": "P4/nmm", "property": "surface energy and work function", "of": {"face": "(1 1 0)", "terminations": ["Al, with Al at 0.64 Å and 2 Al at 0.83 Å beneath it as cut", "CaAl4, with Al at 1.38 Å and Al at 2.01 Å beneath it as cut"]}, "method": {"name": "r²SCAN on a slab", "program": "dft", "known_error": "In our r²SCAN tests on four faces of Fe and Ni, work functions were 0.25 to 1.0 eV too low, and Fe's mean surface energy matched measurement; other magnets' are untested."}, "notes": ["The slab was started in the crystal's magnetic order, and no other was tried at the face.", "The surface stress is rough: in our test on one face of a metal, it went from 0.8 to 1.9 N/m with the mesh and the thickness.", "The moments are sizes, for each element's outermost atoms, however deep those lie. Each is within a sphere whose radius is about 0.4 of its atom's shortest bond, so a change in that bond at the face changes the value by that alone.", "The cut breaks 27.5 Al–Al (2.64 to 3.17 Å), 10.6 Ca–Al (3.18 to 3.35 Å), 8.5 Cr–Al (2.66 to 2.78 Å) and 4.2 Ca–Cr (3.61 Å) bonds per nm², for the two new faces together.", "The slab's two sides differ, so its energy and stress are their means, and any pair of numbers is in the order of the terminations.", "The slab is bare and stoichiometric. A learned potential (PET-OMat) chose its cut and starting positions, from which r²SCAN relaxed it, with its middle held. A reconstruction may have been missed, and no other thickness was tried.", "The remaining notes are on the crystal's structure and ground state.", "r²SCAN puts the magnetic metals Cr, Fe and Co too low in energy beside many of their compounds, so one that has been made can seem unstable, most of all where that element is among its competing phases.", "r²SCAN can give a metal moments that are too large, or that the real one lacks, and can choose the wrong order."], "structure": {"origin_choice": 2, "cell": {"a": 12.91, "c": 5.185}, "sites": [["Ca", "2a", 0.75, 0.25, 0], ["Ca", "2c", 0.25, 0.25, 0.4873], ["Cr", "8i", 0.25, 0.5091, 0.7501], ["Al", "8g", 0.0753, 0.9247, 0], ["Al", "8h", 0.136, 0.864, 0.5], ["Al", "8i", 0.25, 0.0085, 0.2523], ["Al", "8j", 0.0758, 0.0758, 0.5183], ["Al", "8j", 0.1397, 0.1397, 0.9748]], "relaxed_in": "r²SCAN", "starting_structure": "a calculated one from the Materials Project", "slab": {"atoms": 104, "thickness_A": 18.3, "surface_cell": {"a": 5.19, "b": 18.26, "gamma": 90.0}}}, "values": {"mean_surface_energy_J_per_m2": 1.08, "work_function_eV": [4.3, 3.93], "mean_tensile_surface_stress_averaged_over_directions_N_per_m": 1.0, "outer_atoms_move_out_from_slab_middle_A": [{"Al": -0.16}, {"Ca": 0.06, "Al": {"least": -0.05, "greatest": 0.08}}], "moment_within_spheres_of_topmost_atoms_μB": [{"Cr": 2.9}, {"Cr": 2.62}], "their_moment_within_spheres_in_the_crystal_μB": [{"Cr": 2.4}, {"Cr": 2.4}]}, "ground_state": {"method": "r²SCAN", "program": "dft", "energy_above_hull_meV_per_atom": 16, "magnetic_order": "antiferromagnetic"}, "notes_on_the_results": {"notes": ["The remaining notes are on the crystal's structure and ground state.", "Against the structure on which the magnetic orders were first compared, the lowest one's relaxation shifts atoms by up to 0.06 Å."]}, "run_times": {"this_property": ["The learned potential PET-OMat, first guess at the structure, which DFT may not use (52 atoms): 9 s on 4 vCPUs (AMD EPYC).", "The learned potential PET-OMat, screening and relaxations of candidate slabs, 5 runs: from 9 s (at most 96 atoms) to 5.7 min (at most 200 atoms, 8 faces) on 16 vCPUs (AMD EPYC), summing to 10 min.", "r²SCAN relaxation in a fixed cell, 6 runs (spin-polarised, cell with vacuum): from 78 s (52 atoms, 21 k-points, 4 steps) to 8.0 min (104 atoms, 14 k-points, 7 steps) on 16 vCPUs (AMD EPYC), summing to 25 min.", "r²SCAN single point, 9 runs (spin-polarised): from 1.8 min (52 atoms, 55 k-points, cell with vacuum) to 7.0 min (104 atoms, 22 k-points, cell with vacuum) on 16 vCPUs (AMD EPYC), summing to 34 min.", "Together these used 19 vCPU-hours.", "These runs were for 6 cuts of its faces together."]}}